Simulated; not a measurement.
{"formula": "TlAgInCl6", "space_group": "C2", "property": "effective masses", "method": {"name": "r²SCAN+rVV10 without spin–orbit coupling or phonons, as the bare bands' conductivity masses, averaged over each edge's carriers at 300 K", "program": "The DFT code and BoltzTraP2 26.3.1"}, "notes": ["A carrier's mass is the harmonic mean over directions.", "The distance to the next band is the least at one k-point, among the states within 0.1 eV of the edge.", "The moments are held in their order, which a real crystal may have lost at 300 K. Another order, even of nearly the same energy, can halve or double a heavy mass.", "The remaining notes are on the crystal's structure and ground state.", "Without a U, the gap in r²SCAN+rVV10 of a compound with moments on an open d shell can be several times too narrow.", "r²SCAN+rVV10 can choose the wrong magnetic order, or give one to a crystal that really has none."], "caution": "Some of these results are doubtful; see the notes after them.", "values": {"electron_mass_mₑ": 16, "electron_masses_by_direction_mₑ": {"at 15° from [101]": 9.0, "along b": 23, "at 17° from [10−1]": 29}, "electron_density_of_states_mass_mₑ": 14, "effective_density_of_conduction_states_at_300_K_per_cm3": 1.3e+21, "distance_to_the_next_conduction_band_of_its_spin_eV": 2.79, "hole_mass_mₑ": 3.3, "hole_masses_by_direction_mₑ": {"at 2° from [10−1]": 2.6, "at 4° from [101]": 3.1, "along b": 5.2}, "hole_density_of_states_mass_mₑ": 3.7, "effective_density_of_valence_states_at_300_K_per_cm3": 1.8e+20, "distance_to_the_next_valence_band_of_its_spin_eV": 0.13}, "structure": {"cell": {"a": 6.931, "b": 11.058, "c": 6.703, "beta": 94.32}, "sites": [["Tl", "2a", 0, 0, 0], ["Ag", "2b", 0, 0.6783, 0.5], ["In", "2b", 0, 0.3343, 0.5], ["Cl", "4c", 0.1274, 0.5131, 0.72], ["Cl", "4c", 0.1722, 0.1978, 0.7428], ["Cl", "4c", 0.196, 0.8332, 0.6957]], "relaxed_in": "r²SCAN+rVV10", "starting_structure": "a calculated one from the Alexandria database"}, "ground_state": {"method": "r²SCAN+rVV10", "program": "dft", "energy_above_hull_meV_per_atom": 59, "magnetic_order": "antiferromagnetic"}, "notes_on_the_results": {"notes": ["The gap of these bands, 0.44 eV, is well under HSE06's, 1.10, so their edges may be other states than the real ones, or have other shapes.", "The magnetic cell is twice as large as the crystal's primitive cell. That folds the bands, so the next band can be the same one, brought from another wavevector."], "on_the_method": {"known_error": "We have no test on magnets or on bands as narrow as its electrons' and holes', whose masses depend strongly on the functional, and whose real carriers often hop as small polarons."}}, "run_times": {"this_property": ["r²SCAN+rVV10 single point with band energies, 6 runs (18 atoms, 96 k-points, spin-polarised): from 24 s (bands at 1 k-point) to 7.7 min (bands at 320 k-points) on 16 vCPUs (Intel Xeon), summing to 19 min.", "BoltzTraP2, band interpolation and Boltzmann transport (18 atoms, 8 bands, 530 irreducible k-points): 4 s on 4 vCPUs (Intel Xeon).", "Together these used 5.1 vCPU-hours."]}}